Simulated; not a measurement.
{"fragment": "SiH3", "formula": "SiH3", "covered_by": "N(CH3)2*, 4 in the cell, or 3.6 a nm²", "face": "Mo(321)", "about": "Part of a network of reactions for the thermal atomic layer deposition of Mo on itself. The slab was cut from the crystal at rev-vdW-DF2's lattice (a = 3.149 Å), and is 8.2 Å thick, with its lowest 45% of atoms held. It has narrow (110) terraces, between close-packed steps. In rev-vdW-DF2's tests of this slab with Cl, CO and an adatom, a finer k-mesh than the energies' moved an energy of adsorption by up to 0.02 eV (0.9%), a wider cell (where the site was the same) by 0.010 eV (0.5%), and more held layers by 0.007 eV (0.4%), where the percentages are of those energies' mean size.", "method": "Plane-wave PAW DFT in our DFT code. rev-vdW-DF2 made the structures and vibrations, from starts that learned potentials proposed, and r²SCAN+rVV10, optB88-vdW and RPBE are single points on those structures. optB88-vdW is close kin to rev-vdW-DF2, so their agreement shows little. RPBE has no dispersion, so it binds large fragments too weakly, to the slab and to each other. A star marks what is adsorbed. Energies are electronic, with no zero-point energy unless they say so. PET-MAD ran with D3 dispersion. The slab is Mo66, with its lowest 30 atoms held, in a cell of 1.11 nm² by 25 Å, with a dipole correction. Its k-mesh is 2×2 shifted for structures and 3×3 for energies, which are extrapolated from a Gaussian smearing of 0.2 eV. Each energy had a search for lower electronic states. rev-vdW-DF2's also tested for a magnet, and the other methods have spin only where it found one. In a bond or a structure the slab's atoms are marked (s) and the layer's (l), and z is from the slab's highest atom under the layer alone. Atoms count as bonded within 1.22 times the sum of their covalent radii plus 0.1 Å, and hollows of different stacking aren't told apart. Wavenumbers are with the slab held still, so by the reduced mass the stretch of a bond to one of its atoms is too low, by up to about half where that atom is much the lighter. The layer is held still too, so the stretch of a heavy atom's bond to one of its light atoms can be several times too low. The layer's copies are spectators, and whatever the equation names is added to them. Every structure has that same count, which stay whole on the slab but are arranged anew, and its energy is taken against the layer alone, as its own search arranged it, which needn't be the lowest way. What is added can squeeze the spectators into the rest of a small cell, which can cost more than on a wide face at this coverage. Only a metal atom that is added, bare or in a complex, may bond to spectators, and not if one of its ligands is their like. Any other bond to one counts as another species, and so as another step. Whether such a layer would form, or last at a process's temperature, isn't tested here.", "the_layer_alone_in_rev-vdW-DF2": {"copies_by_their_bonds": {"N to 2 Mo": 4}}, "known_errors": ["Against 9 binding energies of H, O and small molecules on Ru, Rh and Ir, derived from measurements, the mean absolute error was 0.33 eV (29% of the mean size) in rev-vdW-DF2, 0.49 (43%) in r²SCAN+rVV10, 0.33 (29%) in optB88-vdW and 0.29 (25%) in RPBE. In rev-vdW-DF2, all of them were too strong. RPBE's error is mostly that of NH₃ and two alkanes, which it binds too weakly or not at all. In rev-vdW-DF2, 7 differences between them of over 0.2 eV (0.61 on average) were 25% off, and 100% had the right sign. So rev-vdW-DF2 missed our pass mark (0.2 eV and 25%, with differences under 50% off and 85% right in sign). Trends between faces are barely tested. No measured case had a halogen, a precursor or a large ligand, or was on Mo or a compound.", "That check is of clean faces. Among spectators only two values were checked, water's binding among O on Ru and CO's barrier to burning among O on Rh (with 0.44 of a layer, against the measured 0.5), and the mean absolute error was 0.18 eV (20% of the mean size) in rev-vdW-DF2, 0.33 (37%) in r²SCAN+rVV10, 0.18 (21%) in optB88-vdW and 0.27 (30%) in RPBE. These are too few for a pass.", "A lower arrangement may exist. A fragment that is no step's reactant has seldom had such a start.", "Of 161 random states and tops on covered faces, a search twice as long from another seed found one lower by over 0.1 eV for 29 (18%), by 1.12 eV at most, and only a higher one for 25. It found one for 1 of the 2 that had none.", "In 14 random cases with no spin in the narrower cells, VASP's r²SCAN+rVV10 gave the saddles' heights over their two ends within 0.008 eV of this program's on average (1.0% of their mean size), and 0.04 eV at worst."], "search": "The learned potential PET-MAD relaxed 68 starts, and then 32 changes to the lowest. Some were set aside, as it broke up (19 starts); it bonded to a spectator (1 start). Another learned potential relaxed the lowest again. DFT relaxed 5 of the proposed structures.", "reaction": "SiH4(g) → SiH3* + 0.5 H2(g)", "its_energy_eV": {"covered": {"rev-vdW-DF2": -1.64, "r²SCAN+rVV10": -1.94, "optB88-vdW": -1.41, "RPBE": -0.61, "range": "1.33 eV, 95% of their mean size (0.53 eV without RPBE)", "signs": "agree"}, "clean": {"rev-vdW-DF2": -2.44, "r²SCAN+rVV10": -2.74, "optB88-vdW": -2.24, "RPBE": -1.89}}, "rise_from_the_clean_face_eV": {"rev-vdW-DF2": 0.8, "r²SCAN+rVV10": 0.8, "optB88-vdW": 0.84, "RPBE": 1.28, "range": "0.48 eV, 52% of their mean size (0.04 eV without RPBE)", "signs": "agree"}, "in_rev-vdW-DF2": {"bonded": "Si to 5 Mo; H to 1 Mo (×2)", "bonded_on_the_clean_face": "Si to 6 Mo; H to 1 Mo (×2)", "bonds_to_the_slab_Å": {"Si1–Mo(s)": [2.52, 2.61, 2.64, 2.94, 3.11], "H2–Mo(s)": [1.85], "H3–Mo(s)": [1.85]}, "own_bonds_Å": {"Si1–H2": 1.77, "Si1–H3": 1.73, "Si1–H4": 1.51}, "bader_charge_e": -0.71, "bader_charges_e": {"Si1": 1.0, "H2": -0.52, "H3": -0.54, "H4": -0.65}, "work_function_eV": {"the_layer_alone": 3.26, "with_it": 3.34}, "wavenumbers_cm-1": "168 234 298 361 377 563 704 916 1013 1432 1463 2024", "to_the_nearest_spectators_Å": ["H3–H(l) 2.07", "H4–H(l) 2.16", "H2–N(l) 2.96"], "structure_Å": "Si1 0.00 0.00 0.55; H2 -0.10 -1.60 1.32; H3 1.72 0.07 0.68; H4 -0.13 0.63 1.92; Mo(s) -1.03 0.36 -1.73; Mo(s) 1.00 -1.53 -1.75; Mo(s) 1.97 0.92 -0.94; Mo(s) -3.00 -0.40 -0.17; Mo(s) -1.02 -2.30 -0.13; H(l) 2.67 1.07 2.23; H(l) -2.08 0.91 2.80; N(l) -2.00 -3.86 1.15"}, "doubts": ["Some of these results are doubtful; see the notes after them."], "notes_on_the_results": {"doubts": ["In rev-vdW-DF2 1 of 5 starts of SiH3* didn't stay as they were. The lowest of those became SiH2* + H*, 0.95 eV below the given state, which may be short-lived."]}, "run_times": ["a search for a fragment's layers with the learned potential PET-MAD (156 atoms): 4,475 s on 16 vCPUs (AMD EPYC).", "anneals by molecular dynamics, and relaxations with a learned potential, and not DFT (102 atoms): 119 s on one shared H100.", "relaxations with a learned potential, and not DFT, 2 runs (102 to 106 atoms): 2 to 3 s each on one shared H100.", "rev-vdW-DF2 relaxation of a slab in our DFT code, 9 runs (102 to 106 atoms): 114 to 244 s each on 16 vCPUs (AMD EPYC, Intel Xeon).", "rev-vdW-DF2 single point on a slab in our DFT code, with a search for lower electronic states, 3 runs (102 to 106 atoms): 28 to 530 s each on 16 vCPUs (AMD EPYC, Intel Xeon).", "a search for a fragment's poses with the learned potential PET-MAD (70 atoms): 117 s on 16 vCPUs (AMD EPYC).", "a search for a fragment's poses among spectators with the learned potential PET-MAD (106 atoms): 321 s on 16 vCPUs (Intel Xeon).", "r²SCAN+rVV10 single point on a slab in our DFT code, with a search for lower electronic states, 2 runs (102 to 106 atoms): 228 to 380 s each on 16 vCPUs (AMD EPYC, Intel Xeon).", "optB88-vdW single point on a slab in our DFT code, with a search for lower electronic states, 2 runs (102 to 106 atoms): 44 to 95 s each on 16 vCPUs (AMD EPYC).", "RPBE single point on a slab in our DFT code, with a search for lower electronic states, 2 runs (102 to 106 atoms): 57 to 81 s each on 16 vCPUs (AMD EPYC).", "rev-vdW-DF2 force constants of an adsorbate by finite differences in our DFT code (106 atoms): 369 s on 16 vCPUs (AMD EPYC)."]}